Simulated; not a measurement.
{"formula": "Ru2FeSi", "space_group": "P4/mmm", "property": "optical response and colour of a metal", "method": {"name": "r²SCAN", "program": "dft", "known_error": "In our tests on 21 metals, its reflectance near 633 nm missed the measured one by 4 percentage points in the median, but by 19 to 28 in copper, TiN and AuAl₂, and in an earlier test by 38 in VN."}, "notes": ["The spectrum is that of independent particles, without local fields or spin–orbit coupling. The free electrons' damping isn't calculated, but taken as 0.1 eV. The transitions between bands are smeared by 0.1 eV, and their lifetimes, which would smooth peaks and dips, are left out.", "A reflectance is a flat surface's at normal incidence, and the colour is that of its mirror reflection in daylight. They and ε are means over polarisations. The film is free-standing and has that mean ε, and the sunlight is AM1.5G. The sphere is far smaller than the wavelength, and a value for a range is a mean over photon energy. The dip is the lowest clear local minimum from 390 to 750 nm, and its place is only rough.", "These are the figures of the magnetic order that is given, and can change much with that order. The plasma energy and colour can be far off if the moments are false.", "The lowest plasmon is taken as the first energy at which ε₁ rises through zero with an ε₂ under 2, or under 5 if that zero is sharp. The strongest peak of energy loss can lie far higher. Over 8 eV ε₁ often grazes zero, so the plasmon can be many eV wide, and another zero could have counted. Its energy hasn't been tested against measurement.", "The remaining notes are on the crystal's structure and ground state.", "r²SCAN puts the magnetic metals Cr, Fe and Co too low in energy beside many of their compounds, so one that has been made can seem unstable, most of all where that element is among its competing phases.", "r²SCAN can give a metal moments that are too large, or that the real one lacks, and can choose the wrong order."], "structure": {"cell": {"a": 2.947, "c": 5.865}, "sites": [["Ru", "2g", 0, 0, 0.2628], ["Fe", "1c", 0.5, 0.5, 0], ["Si", "1d", 0.5, 0.5, 0.5]], "relaxed_in": "r²SCAN", "starting_structure": "a calculated one from the Open Quantum Materials Database"}, "values": {"unscreened_plasma_energy_of_free_electrons_eV": 4.99, "least_unscreened_plasma_energy_over_polarisations_eV": 2.34, "polarisation_of_plasmon_and_onset": "across c", "lowest_plasmon_eV": 20.46, "interband_onset_eV": null, "reflectance_percent": {"450 nm": 51, "550 nm": 57, "633 nm": 54, "650 nm": 53}, "permittivity_at_633_nm": {"ε1": 12, "ε2": 27}, "dip_in_reflectance": {"wavelength_nm": 420, "reflectance_percent": 50}, "interband_ε2": {"0.5 eV": 17, "0.75 eV": 22, "1 eV": 19, "1.25 eV": 16, "1.5 eV": 22, "2 eV": 27, "3 eV": 20, "5 eV": 8.7}, "colour_CIELAB": {"L*": 79, "a*": -3, "b*": 4, "C*": 5}, "sunlight_absorbed_by_an_opaque_piece_percent": 44, "daylight_through_a_10_nm_film_percent": 15, "width_of_hyperbolic_range_eV": 0.37, "absorption_of_a_small_sphere_in_water_um2_per_um3": {"400 to 700 nm": 10, "700 to 1350 nm": 5.1}, "mean_interband_ε2_from_800_to_2500_nm": 19}, "ground_state": {"method": "r²SCAN", "program": "dft", "energy_above_hull_meV_per_atom": 71, "magnetic_order": "antiferromagnetic"}, "notes_on_the_results": {"notes": ["The free electrons' plasma energy is 4.99 eV (5.9 across c and 2.3 along c). The plasmon is given for light polarised across c, where the crystal conducts best. That polarisation's ε₁ first rises through zero at 1.29 eV, but with an ε₂ of 16 that is too damped to count as a plasmon. The lowest zero that is sharp, or has little loss, is the plasmon at 20.46 eV.", "Up to 8 eV, the mean ε₂ of the transitions between bands has local peaks of 23 at 0.8 eV, 29 at 2.2 eV and 23 at 3.2 eV. For light polarised across c, the ε₂ of the transitions between bands is already over 1 at 0.3 eV, the lowest energy that is looked at, so no onset is given. A clear window, in which it stays under 1 just above the plasmon, is looked for only where the plasmon lies under 5 eV.", "At 633 nm, depending on the polarisation, it reflects 51% across c and 58% along c, a contrast of 7 points.", "The absorption of a small sphere of it in water has no strong, clear peak between 0.5 and 5 eV, but rises to 62 μm² per μm³ by 5 eV. The sphere's plasmon needs ε₁ near −3.5 and a small ε₂.", "From 0.46 eV to 0.83 eV the crystal is hyperbolic: ε₁ is negative for one polarisation and positive for another, and in both larger in size than ε₂. The loss matters least at 0.60 eV, where ε is −69 + 33i across c and 32 + 20i along c. Its lower end is set by the positive ε₁, and just beyond it ε is 19 + 20i along c. Its upper end is set by the positive ε₁, and just beyond it ε is 30 + 31i along c.", "The remaining notes are on the crystal's structure and ground state.", "The crystal lies 71 meV per atom above another structure of this formula, one from the Materials Project in space group Fm-3m."]}, "run_times": {"this_property": ["r²SCAN single point with independent-particle optics (8 atoms, 864 k-points, 432-point k-mesh for the optics, 117 bands, k·p interpolation between the k-points, spin-polarised): 3.8 min on 4 vCPUs (Intel Xeon)."]}}